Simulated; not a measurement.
{"formula": "NbV2Ir", "space_group": "P4_2/mmc", "property": "optical response and colour of a metal", "method": {"name": "r²SCAN", "program": "dft", "known_error": "In our tests on 21 metals, its reflectance near 633 nm missed the measured one by 4 percentage points in the median, but by 19 to 28 in copper, TiN and AuAl₂, and in an earlier test by 38 in VN."}, "notes": ["The spectrum is that of independent particles, without local fields or spin–orbit coupling. The free electrons' damping isn't calculated, but taken as 0.1 eV. The transitions between bands are smeared by 0.1 eV, and their lifetimes, which would smooth peaks and dips, are left out.", "A reflectance is a flat surface's at normal incidence, and the colour is that of its mirror reflection in daylight. They and ε are means over polarisations. The film is free-standing and has that mean ε, and the sunlight is AM1.5G. The sphere is far smaller than the wavelength, and a value for a range is a mean over photon energy.", "The lowest plasmon is taken as the first energy at which ε₁ rises through zero with an ε₂ under 2, or under 5 if that zero is sharp. The strongest peak of energy loss can lie far higher. Over 8 eV ε₁ often grazes zero, so the plasmon can be many eV wide, and another zero could have counted. Its energy hasn't been tested against measurement."], "structure": {"cell": {"a": 4.876, "c": 4.966}, "sites": [["Nb", "2e", 0, 0, 0.25], ["V", "4k", 0.254, 0.5, 0.5], ["Ir", "2c", 0, 0.5, 0]], "relaxed_in": "r²SCAN", "starting_structure": "a calculated one from the Open Quantum Materials Database"}, "values": {"unscreened_plasma_energy_of_free_electrons_eV": 3.94, "least_unscreened_plasma_energy_over_polarisations_eV": 3.84, "polarisation_of_plasmon_and_onset": "none, as they are those of the mean ε", "lowest_plasmon_eV": 16.56, "interband_onset_eV": null, "reflectance_percent": {"450 nm": 63, "550 nm": 67, "633 nm": 66, "650 nm": 66}, "permittivity_at_633_nm": {"ε1": -4.7, "ε2": 41}, "interband_ε2": {"0.5 eV": 84, "0.75 eV": 87, "1 eV": 59, "1.25 eV": 51, "1.5 eV": 49, "2 eV": 39, "3 eV": 18, "5 eV": 11}, "plasmonic_quality_−ε1/ε2_at_633_nm": 0.12, "colour_CIELAB": {"L*": 85, "a*": -1, "b*": 3, "C*": 3}, "sunlight_absorbed_by_an_opaque_piece_percent": 34, "daylight_through_a_10_nm_film_percent": 11, "width_of_hyperbolic_range_eV": 0.0, "absorption_of_a_small_sphere_in_water_um2_per_um3": {"400 to 700 nm": 9.7, "700 to 1350 nm": 2.8}, "mean_interband_ε2_from_800_to_2500_nm": 65}, "ground_state": {"method": "r²SCAN", "program": "dft", "energy_above_hull_meV_per_atom": 84, "magnetic_order": "none"}, "notes_on_the_results": {"notes": ["The free electrons' plasma energy is 3.94 eV (3.8 across c and 4.1 along c). The mean ε₁ first rises through zero at 0.47 eV, but with an ε₂ of 99 that is too damped to count as a plasmon. The lowest zero that is sharp, or has little loss, is the plasmon at 16.56 eV.", "The mean ε₂ of the transitions between bands is already over 1 at 0.3 eV, the lowest energy that is looked at, so no onset is given. A clear window, in which it stays under 1 just above the plasmon, is looked for only where the plasmon lies under 5 eV.", "The absorption of a small sphere of it in water has no strong, clear peak between 0.5 and 5 eV, but rises to 45 μm² per μm³ by 5 eV. The sphere's plasmon needs ε₁ near −3.5 and a small ε₂.", "From 0.47 eV to 0.87 eV, ε₁ is negative for one polarisation and positive for another, and that is the widest of several such stretches. But to count as hyperbolic it has to be larger in size than ε₂ in both, and no such range is 0.05 eV wide. Within that stretch it comes nearest at 0.80 eV, where ε is 11 + 90i across c and −10 + 84i along c."]}, "run_times": {"this_property": ["r²SCAN single point with independent-particle optics (8 atoms, 490 k-points, 245-point k-mesh for the optics, 135 bands, k·p interpolation between the k-points): 96 s on 4 vCPUs (Intel Xeon)."]}}